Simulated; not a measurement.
{"formula": "C8H8HoNO9", "space_group": "P-1", "property": "effective masses", "method": {"name": "r²SCAN+rVV10 without spin–orbit coupling or phonons, as the bare bands' conductivity masses, averaged over each edge's carriers at 300 K", "program": "Our DFT code and BoltzTraP2 26.3.1"}, "notes": ["A carrier's mass is the harmonic mean over directions.", "The distance to the next band is the least at one k-point, among the states within 0.1 eV of the edge.", "A density-of-states mass gives the effective density of states at 300 K, and can lie under the conductivity mass where a band isn't parabolic.", "Real 4f levels, which are left out, can lie within the gap, and then take the place of a band edge.", "Values are capped at 50 mₑ. A heavier mass is only rough, and the interpolation's noise can make it far too light.", "Coordinates of k are in the reciprocal axes of the conventional cell.", "The remaining notes are on the crystal's structure and ground state.", "Ho is calculated as trivalent, with its 4f electrons held in the core, so their moment and levels are left out. Its PAW file is pslibrary's, regenerated with an added f projector that was set by agreement with VASP.", "The gap in r²SCAN+rVV10 is usually too narrow, but the 4f levels that are left out, above all Pr's and Tb's, can really lie inside a wide gap, and make the real one narrower still."], "caution": "Some of these results are doubtful; see the notes after them.", "values": {"electron_mass_mₑ": 4.0, "electron_masses_by_direction_mₑ": {"at 17° from [10−1]": 2.9, "at 6° from b": 4.5, "at 25° from [101]": 5.7}, "electron_mass_within_layers_mₑ": 4.2, "electron_density_of_states_mass_mₑ": 3.5, "effective_density_of_conduction_states_at_300_K_per_cm3": 1.7e+20, "conduction_bottom_at": "zone-boundary point k = (0.5, 0, 0.5)", "distance_to_the_next_conduction_band_eV": 0.14, "hole_mass_mₑ": 17, "hole_masses_by_direction_mₑ": {"at 2° from a": 7.2, "at 11° from b": 30, "normal to the ab plane": "over 50"}, "hole_mass_within_layers_mₑ": 46, "hole_density_of_states_mass_mₑ": 11, "effective_density_of_valence_states_at_300_K_per_cm3": 9.5e+20, "valence_top_at": "zone-boundary point k = (0, 0, 0.5)", "distance_to_the_next_valence_band_eV": 0.07}, "structure": {"cell": {"a": 6.374, "b": 9.469, "c": 9.578, "alpha": 72.25, "beta": 78.18, "gamma": 80.57}, "sites": [["N", "2i", 0.2313, 0.0534, 0.4549], ["H", "2i", 0.0328, 0.2474, 0.8668], ["H", "2i", 0.0148, 0.4051, 0.339], ["H", "2i", 0.0567, 0.3543, 0.7104], ["H", "2i", 0.0991, 0.3352, 0.0986], ["H", "2i", 0.1144, 0.2109, 0.5671], ["H", "2i", 0.266, 0.981, 0.5546], ["H", "2i", 0.2761, 1.0083, 0.8023], ["H", "2i", 0.2968, 0.8416, 0.8184], ["Ho", "2i", 0.4113, 0.711, 0.2005], ["C", "2i", 0.0887, 0.2958, 0.3334], ["C", "2i", 0.1361, 0.2554, 0.2013], ["C", "2i", 0.1416, 0.1911, 0.4592], ["C", "2i", 0.226, 0.1133, 0.1969], ["C", "2i", 0.2725, 0.0041, 0.3303], ["C", "2i", 0.2679, 0.0741, 0.0554], ["C", "2i", 0.382, 0.4825, 0.5178], ["C", "2i", 0.446, 0.56, 0.9394], ["O", "2i", 0.0528, 0.6947, 0.2095], ["O", "2i", 0.2624, 0.5528, 0.4257], ["O", "2i", 0.2633, 0.939, 0.7491], ["O", "2i", 0.2879, 0.9407, 0.0546], ["O", "2i", 0.28, 0.181, 0.9343], ["O", "2i", 0.329, 0.3851, 0.638], ["O", "2i", 0.3487, 0.8699, 0.3444], ["O", "2i", 0.3793, 0.6829, 0.9665], ["O", "2i", 0.4341, 0.5253, 0.8256]], "relaxed_in": "r²SCAN+rVV10", "starting_structure": "a measured one from the Crystallography Open Database"}, "ground_state": {"method": "r²SCAN+rVV10", "program": "our DFT code", "energy_above_hull_meV_per_atom": 112, "magnetic_order_without_4f_moments": "none"}, "notes_on_the_results": {"notes": ["Holes, whose edge lies at the zone-boundary point k = (0, 0, 0.5): 7.15 mₑ at 2° from a, 30.5 at 11° from b and 270 normal to the ab plane, with a harmonic mean of 17.0. Within the layers the mass runs from 27.0 mₑ at 5° from b to 150 at 11° from the normal to the ab plane, with a harmonic mean of 45.9, or 35.1 with the heavier counted as 50. Their density-of-states mass, with all bands and valleys, is 11.3 mₑ. At the edge's own wavevector, the next band lies 0.11 eV lower. Among the states within 0.1 eV of the edge, that vertical distance falls to about 0.07 eV.", "HSE06 puts the valence top at Γ, so the holes' masses may differ from these."], "on_the_method": {"known_error": "We have no test on bands as narrow as its electrons' and holes', whose masses depend strongly on the functional, and whose real carriers often hop as small polarons."}}, "run_times": {"this_property": ["Our DFT code, r²SCAN+rVV10 single point with band energies, 5 runs (54 atoms, 24 k-points): from 14 s (bands at 1 k-point) to 55 s (bands at 320 k-points) on 16 vCPUs (AMD EPYC), summing to 3.0 min.", "BoltzTraP2, band interpolation and Boltzmann transport (54 atoms, 4 bands, 318 irreducible k-points): 2 s on 4 vCPUs (Intel Xeon).", "Together these used 49 vCPU-minutes."]}}